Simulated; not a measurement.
{"formula": "Mg2Ni3O8", "space_group": "P6_3mc", "property": "spin–orbit splittings at the band edges", "method": {"name": "r²SCAN with spin–orbit coupling", "program": "dft", "known_error": "In our tests on 11 semiconductors with no atom heavier than tellurium, r²SCAN's split-off energies were typically 5% under the measured ones (in Carrier and Wei, arXiv:cond-mat/0403409), while its gaps are usually too narrow, and its spin splittings have had only one test against measurement (Sakano et al., arXiv:1205.3005)."}, "notes": ["The bands, and so the gap, were made self-consistent with spin–orbit coupling, with no atom moved.", "The remaining notes are on the crystal's structure and ground state.", "In a compound of low-spin Fe, Co or Ni without moments, the gap in r²SCAN+U can be too wide as well as too narrow."], "caution": "The crystal's structure or ground state is in some doubt; see the notes after the results.", "structure": {"cell": {"a": 5.655, "c": 9.126}, "sites": [["Mg", "2b", "1/3", "2/3", 0], ["Mg", "2b", "1/3", "2/3", 0.3952], ["Ni", "6c", 0.1648, 0.8352, 0.6749], ["O", "2a", 0, 0, 0.0726], ["O", "2b", "1/3", "2/3", 0.78], ["O", "6c", 0.156, 0.844, 0.2798], ["O", "6c", 0.4814, 0.5186, 0.5591]], "relaxed_in": "r²SCAN+U (U = 2.4 eV on Ni)", "starting_structure": "a calculated one from the Alexandria database"}, "values": {"r²SCAN_gap_without_the_coupling_eV": 0.63, "r²SCAN_gap_with_the_coupling_eV": 0.63, "valence_top_at": "Γ", "conduction_bottom_at": "M", "valence_spin_splitting_meV": 0, "valence_spin_splitting_coefficient_α_eV_Å": "under 0.05", "conduction_spin_splitting_meV": 0, "conduction_spin_splitting_coefficient_α_eV_Å": "under 0.05"}, "ground_state": {"method": "r²SCAN+U", "program": "dft", "energy_above_hull_meV_per_atom": 115, "magnetic_order": "none"}, "notes_on_the_results": {"notes": ["Without the coupling, neither edge is a threefold level that lies clear of the other bands, so no split-off energy is given.", "Spins at the valence edge: the band's two branches lie within 1 meV of each other. Near Γ they have no splitting that is linear in k, or one with a coefficient under 0.05 eV Å.", "Spins at the conduction edge: the band's two branches lie within 1 meV of each other. Near M they have no splitting that is linear in k, or one with a coefficient under 0.05 eV Å. The fit gives about 0.029, which is too small to be resolved here.", "The remaining notes are on the crystal's structure and ground state.", "Another structure of this formula, one from the Materials Project in space group C2/m, lies 41 meV per atom below the crystal."]}, "run_times": {"this_property": ["r²SCAN single point, 2 runs (26 atoms): 7 s (48 k-points) and 19 s (196 k-points) on 4 vCPUs (AMD EPYC).", "r²SCAN single point with band energies (26 atoms, 144 k-points, bands at 65 k-points): 15 s on 16 vCPUs (AMD EPYC).", "r²SCAN single point with band energies (26 atoms, 144 k-points, bands at 18 k-points): 20 s on 4 vCPUs (AMD EPYC).", "r²SCAN+SOC single point with band energies (26 atoms, 75 k-points, with a search for the band edges over many further k-points): 45 s on 16 vCPUs (AMD EPYC).", "Together these used 19 vCPU-minutes."]}}